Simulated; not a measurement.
{"formula": "Sr2RuPt3Ge4", "space_group": "P-4m2", "property": "orbital make-up of the electronic states", "method": {"name": "r²SCAN, with Löwdin's projections of the states", "program": "our DFT code", "known_error": "In our tests on 61 crystals, our DFT code and VASP agreed within 0.05 eV on a centre and 1 point on a share nine times in ten, but another choice of orbitals often changes a share by 10 to 60% of itself, and typically moves a centre by 0.1 eV, or by 0.3 for an early metal's d and 0.7 for a metal's p."}, "notes": ["Our DFT code projects the states on free atoms' orbitals, made orthogonal by Löwdin's method, and our own script averages over energy, so counts and shares are approximate.", "A shell's centre is the mean energy of the middle 80% of its filled states, over all its element's atoms, and its marks are the means around their 10% and 90% points. Its count includes its share of the bonds, so a formally empty shell has one too.", "Energies are from the Fermi level, and states are counted down to −12 eV, or −17 for Ge 4s and Ge 4p. A shell may have gaps between its marks, so its centre is a mean and needn't be a level. Weight in a distant band can pull a mark far out, and the centre too.", "Densities of states are of both spins, and are converged to about 5%, except beside narrow peaks and in dips. Those at the Fermi level are averaged over about 0.1 eV, so beside a steep edge they take in its tail.", "The rest of the states lies in shells that aren't named, such as most elements' outer s, or in no orbital, as between the atoms. Most metals' empty p shells aren't projected on, so their neighbours' counts and shares take in part of that weight.", "The empty d shell of Sr is projected on for the shares, and not for the counts.", "The d shell of Sr is wide enough to take in part of the neighbours' states, so its weight at the Fermi level can be too high.", "These states are calculated without spin–orbit coupling, which would split Pt 5d."], "structure": {"cell": {"a": 4.305, "c": 10.409}, "sites": [["Sr", "2g", 0, 0.5, 0.2521], ["Ru", "1a", 0, 0, 0], ["Pt", "1b", 0.5, 0.5, 0], ["Pt", "2g", 0, 0.5, 0.6271], ["Ge", "1c", 0.5, 0.5, 0.5], ["Ge", "1d", 0, 0, 0.5], ["Ge", "2g", 0, 0.5, 0.8754]], "relaxed_in": "r²SCAN", "starting_structure": "a calculated one from the Alexandria database"}, "values": {"filled_shells": {"Ru 4d": {"electrons_per_atom": 7.6, "centre_eV": -2.19, "lower_mark_eV": -4.6, "upper_mark_eV": -0.9}, "Pt 5d": {"electrons_per_atom": 9.0, "centre_eV": -3.9, "lower_mark_eV": -5.6, "upper_mark_eV": -2.0}, "Ge 4s": {"electrons_per_atom": 1.5, "centre_eV": -9.03, "lower_mark_eV": -10.9, "upper_mark_eV": -2.6}, "Ge 4p": {"electrons_per_atom": 2.9, "centre_eV": -3.66, "lower_mark_eV": -6.4, "upper_mark_eV": -0.7}}, "states_at_the_fermi_level_per_eV_per_atom": 0.4, "mean_states_per_eV_per_atom_in_ranges_from_the_fermi_level": {"−1.5 to 0 eV": 0.52, "−0.3 to 0 eV": 0.39, "0 to 0.3 eV": 0.35, "0 to 1.5 eV": 0.45}, "shares_at_the_fermi_level_percent": {"Ge 4p": 35, "Sr 4d": 19, "Pt 5d": 17, "Ru 4d": 15, "Ge 4s": 5, "the rest": 8}, "states_at_the_fermi_level_per_eV_per_atom_of_its_element": {"Sr 4d": 0.39, "Ru 4d": 0.59, "Pt 5d": 0.23, "Ge 4s": 0.053, "Ge 4p": 0.35}}, "ground_state": {"method": "r²SCAN", "program": "our DFT code", "energy_above_hull_meV_per_atom": 0, "magnetic_order": "none"}, "notes_on_the_results": {"notes": ["Within 1.5 eV of the Fermi level the density of states, per eV and atom and averaged over about 0.1 eV, is highest (0.70) at −1.25 eV. Within 1.5 eV of the Fermi level it is lowest (0.31) at the upper end of that range."]}, "run_times": {"this_property": ["Our DFT code, r²SCAN single point with density of states, 2 runs (10 atoms, 256 k-points, 1,575-point k-mesh for the density of states): 35 to 38 s each on 16 vCPUs (AMD EPYC).", "Of these, the runs added for the analysis of the shells (methods run: r²SCAN) used 9.3 vCPU-minutes.", "Of these, the runs added for the analysis of the Fermi level (methods run: r²SCAN) used 10 vCPU-minutes.", "A calculation may also rest on runs that weren't added for it."]}}